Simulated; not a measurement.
{"formula": "SmNiGa2", "space_group": "Cmmm", "property": "Bader charges", "method": {"name": "r²SCAN, with Bader's analysis of the density", "program": "our DFT code", "known_error": "In our tests on ten compounds of lanthanides with 4f in the core, our DFT code's charge on the lanthanide was 0.03 to 0.08 e higher than VASP's, and no other element's differed by more."}, "notes": ["Sites are numbered by element in the order of the structure's list, and are given only where an element's atoms differ by 0.05 e or more.", "A Bader charge is not an oxidation state: in a salt it's usually smaller, and in an alloy it also counts how the atoms share the space.", "Our own script averages the atoms' charges, and gives any maximum of the density on a bond between two like atoms of a non-metal or metalloid to those atoms.", "Electrons between the atoms, as in an electride, count as an atom's unless the density has a maximum there.", "The remaining notes are on the crystal's structure and ground state.", "Sm is calculated as trivalent, with its 4f electrons held in the core, so their moment and levels are left out. Its PAW file is pslibrary's, regenerated with an added f projector that was set by agreement with VASP."], "caution": "The crystal's structure or ground state is in some doubt; see the notes after the results.", "values": {"mean_charges_e": {"Sm": 1.55, "Ni": -0.71, "Ga": -0.42}, "charges_of_unlike_sites_e": {"Ga1": -0.13, "Ga2": -0.16, "Ga3": -0.69}, "mean_basin_volumes_Å3": {"Sm": 19.1, "Ni": 15.7, "Ga": 19.4}}, "structure": {"cell": {"a": 4.137, "b": 17.349, "c": 4.1}, "sites": [["Sm", "4i", 0, 0.358, 0], ["Ni", "4j", 0, 0.0733, 0.5], ["Ga", "2a", 0, 0, 0], ["Ga", "2c", 0.5, 0, 0.5], ["Ga", "4j", 0, 0.2093, 0.5]], "relaxed_in": "r²SCAN", "starting_structure": "a calculated one from the Materials Project"}, "ground_state": {"method": "r²SCAN", "program": "our DFT code", "energy_above_hull_meV_per_atom": 0, "magnetic_order_without_4f_moments": "none"}, "notes_on_the_results": {"notes": ["The remaining notes are on the crystal's structure and ground state.", "Learned potentials relaxed some other structures of this formula and put them higher, and DFT didn't calculate them, so one may still be lower."]}, "run_times": {"this_property": ["Our DFT code, r²SCAN single point with Bader charges (8 atoms, 576 k-points): 46 s on 4 vCPUs (AMD EPYC)."]}}